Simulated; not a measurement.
{"formula": "Hf2MnPd", "space_group": "Fm-3m", "property": "Bader charges", "method": {"name": "r²SCAN, with Bader's analysis of the density", "program": "our DFT code", "known_error": "In our tests on over 100 crystals, our DFT code's and VASP's mean charges of an element differed by 0.01 e in the median, and by about 0.3 e at most, in perchlorates, where our DFT code's match a calculation with all the electrons."}, "notes": ["A Bader charge is not an oxidation state: in a salt it's usually smaller, and in an alloy it also counts how the atoms share the space.", "Our own script averages the atoms' charges, and gives any maximum of the density on a bond between two like atoms of a non-metal or metalloid to those atoms.", "Electrons between the atoms, as in an electride, count as an atom's unless the density has a maximum there.", "The values leave out spin–orbit coupling."], "values": {"mean_charges_e": {"Hf": 1.37, "Mn": -1.07, "Pd": -1.68}, "mean_basin_volumes_Å3": {"Hf": 14.2, "Mn": 17.7, "Pd": 21.1}}, "structure": {"cell": {"a": 6.452}, "sites": [["Hf", "8c", 0.25, 0.25, 0.25], ["Mn", "4a", 0, 0, 0], ["Pd", "4b", 0.5, 0.5, 0.5]], "relaxed_in": "r²SCAN", "starting_structure": "a calculated one from the Alexandria database"}, "ground_state": {"method": "r²SCAN", "program": "our DFT code", "energy_above_hull_meV_per_atom": 174, "magnetic_order": "none"}, "notes_on_the_results": {"notes": ["The remaining notes are on the crystal's structure and ground state.", "Another structure of this formula, one from OQMD in space group P4/mmm, lies 125 meV per atom below the crystal."]}, "run_times": {"this_property": ["Our DFT code, r²SCAN single point with Bader charges (4 atoms, 15×15×15 k-mesh): 19 s on 4 vCPUs (Intel Xeon)."]}}